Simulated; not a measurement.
{"material": "amorphous Ti₀.₉Sn₀.₁O₁.₇₁N₀.₁₉ on GaN", "family": "amorphous insulators on GaN and silicon carbide", "design": {"channel": "GaN", "host": "Ti", "guest": "Sn", "share": 0.1, "nitrogen": 0.1}, "what": "one cell of amorphous Ti₀.₉Sn₀.₁O₁.₇₁N₀.₁₉", "formula": "Sn4Ti33N8O62", "method": "Quenched from the melt with the learned potential PET-MAD, which also gave the vibrations, and relaxed with its cell in r²SCAN (our DFT code). The gap with vibrations is from one snapshot, so its difference from the gap at rest is noisy. A gap is at Γ. It passes over one filled level for every 20 anions, and up to as many empty ones that are spread over fewer than ten atoms. The optical permittivity is from r²SCAN in VASP.", "check_against_measurements": {"summary": "Barriers for holes were compared with 18 photoemission values from three groups, mostly of simple oxides on GaN. A change of insulator within one group's values was 0.63 eV off, against 1.03 eV for predicting no change, but among the metal oxides alone it was hardly better than predicting no change. Barriers for electrons failed the same check (1.6 eV off, no better than no change), and oxynitrides, the interface's own dipole and the other properties are unchecked.", "properties": {"barrier for holes": {"bar": "missed, with an error in a change of 0.63 eV, where 0.5 was allowed and predicting no change gives 1.03", "least_change_taken_as_resolved": "0.65 eV"}}, "failed": {"barrier for electrons": "an error in a change of 1.63 eV, against a bar of 0.50 and 1.60 for predicting no change"}}, "known_limit": "Against 12 measured cases on GaN and SiC, ten of this method's conduction edges were within about 0.8 eV, as often high as low. MgO's was about 3 eV too low, and that of an oxide of Al and Ti 1.5 eV too high. So a change in the barrier for electrons between insulators was no better than predicting none.", "caveats": ["By our own rule, a cell is partly crystallised if its cations' strongest Bragg peak is over half a perfect crystal's. Glassy ones have 0.15 to 0.4 of it, and some lie between.", "The hybrid's gaps of these glasses can miss those of real films by about 2 eV either way. Silica's is 9.9 eV against a measured 8.9 (Afanas'ev and Stesmans, 2000), and MgO's barriers on GaN are 2.3 eV for holes and 0.1 for electrons, against a measured 1.2 and 2.8 (Supardan and colleagues, 2019)."], "quench_ps": 14.7, "partly_crystallised": false, "gap_ev": {"r2scan": 2.769, "hse06": 3.795, "dielectric_dependent_pbe0": 4.027, "dielectric_dependent_pbe0_with_vibrations": 3.858}, "cations": {"Sn": {"anions_around": 4.0, "median_bond_angstrom": 2.128}, "Ti": {"anions_around": 5.576, "median_bond_angstrom": 1.945}}, "largest_force_left_ev_angstrom": 0.123, "structure_from_learned_potential": {"lattice_angstrom": [[11.198, 0.0, 0.0], [0.0, 11.198, 0.0], [0.0, 0.0, 11.198]], "sites_fractional": [["Ti", 0.0106, 0.8458, 0.3319], ["Ti", 0.7577, 0.4552, 0.3418], ["Sn", 0.6767, 0.6222, 0.9093], ["O", 0.9299, 0.7228, 0.3934], ["O", 0.8853, 0.9596, 0.4052], ["Ti", 0.1019, 0.2151, 0.6001], ["O", 0.7398, 0.8045, 0.0568], ["Ti", 0.6412, 0.6881, 0.1969], ["N", 0.7998, 0.688, 0.7984], ["O", 0.8881, 0.1525, 0.8502], ["O", 0.7714, 0.0551, 0.5938], ["Ti", 0.2107, 0.0345, 0.4395], ["O", 0.5845, 0.0142, 0.4481], ["Ti", 0.6022, 0.8901, 0.9757], ["N", 0.9683, 0.1964, 0.2095], ["O", 0.6009, 0.9, 0.6628], ["O", 0.1142, 0.7425, 0.7001], ["O", 0.0037, 0.344, 0.6285], ["O", 0.6308, 0.4163, 0.4248], ["Ti", 0.7211, 0.9632, 0.3658], ["O", 0.8186, 0.0574, 0.0594], ["Ti", 0.4736, 0.1063, 0.8576], ["O", 0.1239, 0.9889, 0.302], ["N", 0.5821, 0.7698, 0.849], ["O", 0.1615, 0.9494, 0.8024], ["Ti", 0.874, 0.8957, 0.0303], ["Ti", 0.7392, 0.1252, 0.9111], ["Ti", 0.1438, 0.5828, 0.2872], ["O", 0.1263, 0.4452, 0.4255], ["Sn", 0.5157, 0.1778, 0.3562], ["Ti", 0.3528, 0.7604, 0.4203], ["O", 0.3439, 0.1197, 0.429], ["O", 0.9501, 0.8999, 0.1768], ["O", 0.7213, 0.2587, 0.0139], ["O", 0.7283, 0.616, 0.3266], ["O", 0.4357, 0.035, 0.698], ["Ti", 0.3693, 0.1762, 0.6142], ["O", 0.935, 0.6187, 0.6174], ["O", 0.2258, 0.716, 0.9042], ["Ti", 0.7421, 0.8361, 0.7396], ["Ti", 0.5464, 0.5477, 0.5], ["O", 0.042, 0.5701, 0.8373], ["O", 0.1314, 0.2116, 0.8124], ["O", 0.3609, 0.8399, 0.2812], ["Ti", 0.3819, 0.9204, 0.1469], ["Ti", 0.2871, 0.4709, 0.5263], ["O", 0.2397, 0.8999, 0.0679], ["Ti", 0.6132, 0.0652, 0.6124], ["O", 0.0701, 0.9065, 0.5203], ["N", 0.6857, 0.5668, 0.0811], ["Ti", 0.1894, 0.5959, 0.792], ["O", 0.0325, 0.0085, 0.9833], ["O", 0.4023, 0.4552, 0.4002], ["O", 0.2871, 0.8914, 0.4997], ["O", 0.7894, 0.8166, 0.5625], ["Ti", 0.3273, 0.2253, 0.1284], ["Ti", 0.0551, 0.0577, 0.1556], ["O", 0.7549, 0.9414, 0.8782], ["O", 0.1116, 0.7387, 0.2591], ["O", 0.6824, 0.8381, 0.284], ["N", 0.4023, 0.2515, 0.7687], ["O", 0.2583, 0.3079, 0.5831], ["O", 0.5058, 0.6006, 0.2316], ["Ti", 0.9607, 0.7083, 0.7839], ["O", 0.5877, 0.0606, 0.9838], ["Ti", 0.0306, 0.0843, 0.8271], ["Ti", 0.0154, 0.4834, 0.5546], ["N", 0.43, 0.5102, 0.6192], ["O", 0.2186, 0.0791, 0.6105], ["O", 0.1863, 0.1359, 0.1289], ["O", 0.3358, 0.7888, 0.6913], ["O", 0.681, 0.5959, 0.5725], ["Ti", 0.4026, 0.4735, 0.2375], ["O", 0.9167, 0.8774, 0.7259], ["Ti", 0.2611, 0.2907, 0.8838], ["Sn", 0.4581, 0.4238, 0.7707], ["O", 0.987, 0.7913, 0.9419], ["Ti", 0.4644, 0.8578, 0.7544], ["N", 0.5112, 0.442, 0.9473], ["Ti", 0.9133, 0.959, 0.5749], ["O", 0.9986, 0.0899, 0.6555], ["O", 0.2423, 0.3381, 0.0316], ["O", 0.3595, 0.1663, 0.9643], ["O", 0.8829, 0.4744, 0.447], ["Ti", 0.6281, 0.3986, 0.0584], ["O", 0.6299, 0.1408, 0.7808], ["O", 0.0403, 0.4721, 0.2233], ["Ti", 0.8191, 0.6646, 0.5053], ["O", 0.4105, 0.0771, 0.1852], ["O", 0.7212, 0.1014, 0.2726], ["O", 0.5233, 0.2035, 0.5603], ["N", 0.6209, 0.4515, 0.8666], ["O", 0.252, 0.6324, 0.4288], ["O", 0.1675, 0.5335, 0.6287], ["O", 0.7469, 0.3494, 0.2145], ["Sn", 0.0901, 0.3124, 0.2904], ["O", 0.2681, 0.308, 0.262], ["O", 0.4359, 0.9381, 0.8966], ["Ti", 0.1919, 0.8735, 0.6515], ["O", 0.5173, 0.8285, 0.1032], ["O", 0.2793, 0.4566, 0.8273], ["O", 0.2693, 0.5502, 0.1923], ["Ti", 0.8035, 0.1935, 0.1671], ["O", 0.4788, 0.3485, 0.1522], ["O", 0.0975, 0.1884, 0.4399], ["Ti", 0.151, 0.8527, 0.9424], ["O", 0.4938, 0.7023, 0.4622]]}, "structure_after_r2scan": {"lattice_angstrom": [[11.227, -0.292, -0.064], [-0.292, 10.797, 0.088], [-0.064, 0.088, 11.616]], "sites_fractional": [["Ti", 0.9943, 0.8485, 0.3268], ["Ti", 0.7606, 0.4542, 0.3424], ["Sn", 0.6394, 0.5992, 0.8904], ["O", 0.9186, 0.7232, 0.41], ["O", 0.8788, 0.9586, 0.4138], ["Ti", 0.1094, 0.2156, 0.6047], ["O", 0.7285, 0.7933, 0.0639], ["Ti", 0.6432, 0.6867, 0.1913], ["N", 0.784, 0.6793, 0.8019], ["O", 0.8988, 0.1602, 0.8584], ["O", 0.7816, 0.0662, 0.5988], ["Ti", 0.2036, 0.0351, 0.444], ["O", 0.5941, 0.0154, 0.4581], ["Ti", 0.5935, 0.895, 0.9801], ["N", 0.9773, 0.1837, 0.2162], ["O", 0.6033, 0.9032, 0.6721], ["O", 0.0998, 0.7522, 0.7105], ["O", 0.0032, 0.3375, 0.6261], ["O", 0.6159, 0.4177, 0.3938], ["Ti", 0.7169, 0.9574, 0.3707], ["O", 0.8288, 0.0514, 0.0652], ["Ti", 0.4891, 0.1318, 0.857], ["O", 0.1168, 0.9874, 0.3057], ["N", 0.5743, 0.7758, 0.8564], ["O", 0.1632, 0.9562, 0.8126], ["Ti", 0.8675, 0.8824, 0.0267], ["Ti", 0.7527, 0.1293, 0.9207], ["Ti", 0.1429, 0.584, 0.2877], ["O", 0.119, 0.4407, 0.4252], ["Sn", 0.5169, 0.1785, 0.372], ["Ti", 0.3468, 0.7759, 0.4202], ["O", 0.3404, 0.1263, 0.4348], ["O", 0.9408, 0.8895, 0.1778], ["O", 0.7568, 0.2605, 0.0307], ["O", 0.7533, 0.6008, 0.2671], ["O", 0.4424, 0.046, 0.7042], ["Ti", 0.3784, 0.1843, 0.6223], ["O", 0.9286, 0.6049, 0.6357], ["O", 0.2226, 0.7189, 0.9073], ["Ti", 0.7413, 0.837, 0.7525], ["Ti", 0.5294, 0.5601, 0.4501], ["O", 0.0451, 0.5638, 0.8342], ["O", 0.1421, 0.2221, 0.8127], ["O", 0.348, 0.8608, 0.2865], ["Ti", 0.3727, 0.9196, 0.1445], ["Ti", 0.2784, 0.4799, 0.5209], ["O", 0.2251, 0.897, 0.0736], ["Ti", 0.6246, 0.0731, 0.6217], ["O", 0.0671, 0.9167, 0.5345], ["N", 0.6416, 0.5407, 0.06], ["Ti", 0.1894, 0.6121, 0.7858], ["O", 0.0277, 0.0002, 0.9837], ["O", 0.3811, 0.4492, 0.3864], ["O", 0.2807, 0.8921, 0.5113], ["O", 0.7906, 0.8176, 0.5814], ["Ti", 0.3269, 0.2262, 0.1106], ["Ti", 0.0548, 0.0494, 0.1505], ["O", 0.758, 0.9393, 0.8945], ["O", 0.0935, 0.7365, 0.2669], ["O", 0.6723, 0.8232, 0.2899], ["N", 0.4134, 0.2722, 0.7618], ["O", 0.2587, 0.3128, 0.5876], ["O", 0.5137, 0.5959, 0.2587], ["Ti", 0.951, 0.6966, 0.7921], ["O", 0.5979, 0.0717, 0.9886], ["Ti", 0.0365, 0.0885, 0.8318], ["Ti", 0.0132, 0.4825, 0.5567], ["N", 0.4288, 0.5211, 0.5797], ["O", 0.224, 0.0793, 0.6176], ["O", 0.1826, 0.1383, 0.1115], ["O", 0.3262, 0.7905, 0.7065], ["O", 0.6735, 0.5976, 0.5223], ["Ti", 0.3886, 0.4686, 0.2334], ["O", 0.9108, 0.8802, 0.7414], ["Ti", 0.2774, 0.3073, 0.8736], ["Sn", 0.4701, 0.4652, 0.7398], ["O", 0.9788, 0.776, 0.947], ["Ti", 0.4634, 0.8659, 0.7628], ["N", 0.5921, 0.3281, 0.9233], ["Ti", 0.9104, 0.9588, 0.5833], ["O", 0.0056, 0.0889, 0.6701], ["O", 0.2684, 0.3601, 0.0161], ["O", 0.363, 0.1755, 0.9539], ["O", 0.8776, 0.4781, 0.4551], ["Ti", 0.6349, 0.3754, 0.0962], ["O", 0.6486, 0.1364, 0.7826], ["O", 0.0409, 0.4654, 0.2264], ["Ti", 0.824, 0.6627, 0.5252], ["O", 0.4054, 0.0817, 0.1671], ["O", 0.7215, 0.0878, 0.2702], ["O", 0.5325, 0.2098, 0.5615], ["N", 0.6326, 0.3915, 0.8463], ["O", 0.2471, 0.637, 0.423], ["O", 0.1648, 0.5442, 0.6216], ["O", 0.7551, 0.3409, 0.2235], ["Sn", 0.0943, 0.3059, 0.2968], ["O", 0.265, 0.3118, 0.2433], ["O", 0.4437, 0.9516, 0.8973], ["Ti", 0.1912, 0.8867, 0.6604], ["O", 0.5046, 0.8311, 0.1024], ["O", 0.2953, 0.4791, 0.8101], ["O", 0.2723, 0.5685, 0.1954], ["Ti", 0.8145, 0.1821, 0.1707], ["O", 0.476, 0.3462, 0.148], ["O", 0.0989, 0.182, 0.4485], ["Ti", 0.1426, 0.8522, 0.9452], ["O", 0.4905, 0.7277, 0.4518]]}, "run_times": ["r²SCAN and HSE06 on the channel's crystal in our DFT code (4 atoms): 11 s on 16 vCPUs (Intel Xeon).", "melt, quench and vibrations of the glass with PET-MAD, 6 runs (107 atoms): 1,695 to 3,002 s each on 4 vCPUs (AMD EPYC).", "r²SCAN relaxation of the glass in our DFT code, 6 runs (107 atoms): 358 to 1,811 s each on 16 vCPUs (Intel Xeon).", "levels of the glass in our DFT code, once with HSE06 and twice with dielectric-dependent PBE0, 6 runs (107 atoms): 450 to 1,489 s each on 16 vCPUs (Intel Xeon).", "melt and quench of the insulator on the channel with PET-MAD, 10 runs (290 atoms): 1,040 to 1,725 s each on 16 vCPUs (AMD EPYC).", "r²SCAN relaxation of the stack in our DFT code, 10 runs (380 atoms): 795 to 1,694 s each on 16 vCPUs (Intel Xeon)."]}